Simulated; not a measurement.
{"property": "binding of a point defect to a dislocation", "host": "Si", "host_structure": "diamond-cubic", "dislocation": "90° Shockley partial", "burgers_vector": "1/6⟨112⟩, 2.22 Å long", "line": "⟨110⟩", "glide_plane": "{111}", "form": "glide set, with the double-period reconstruction", "defect": "interstitial F", "series": ["Interstitials at the 90° Shockley partial (double period) in Si, by defect", "Interstitial F at the dislocations of Si, by dislocation", "Interstitial F at the 90° Shockley partial (double period) in diamond-cubic elements, by host"], "definition": "The defect's energy in the perfect crystal less that at its best place found at the core, each over the same cell without it, so that a positive value means attraction. The defect is defined by the atoms added and removed, and may take any shape. The main value has the Fermi level at the middle of each method's own gap, and on each side the charge that HSE06 makes stable there, among those found. The cores' own bands keep their filling.", "cell": "A periodic cell of 576 atoms, 15.4 Å long along the line, has two straight dislocations of opposite sign, joined by a ribbon of intrinsic stacking fault. Each lies 19 Å from the nearest other, and the cell was strained to cancel its mean stress, except along the line. One dislocation takes the defect.", "method": "Plane-wave PAW DFT in our DFT code, at 0 K, with no vibrations or spin–orbit coupling. Every run has a cutoff of 330 eV (the middle of its fade, and below the program's default for many elements) and Gaussian smearing of 0.01 eV. r²SCAN relaxed the structures, at its own lattice. The values in HSE06 and a dielectric-dependent r²SCAN hybrid (8.5% exact exchange, which is 1/ε∞ in r²SCAN) are single points on those. Each supercell's energy follows our DFT code's search for lower electronic states, magnetic ones included. The reference is a perfect supercell of 576 atoms with the same length along the line. Forces are under 0.02 eV/Å, at the k-point (¼, ¼, ¼). Charged cells have Kumagai and Oba's correction, with r²SCAN's static permittivity (a mean of 11.7), and the two cells are aligned by the potential at the atoms farthest from the cores. A charge counts only where our own test finds its carriers bound to the defect, and not spread through the cell or along a core. A carrier that only a hybrid's own relaxation would trap is missed.", "search": "At the core the learned potential PET-MAD made 96 relaxations, from unlike hollows and other places and from random leaps. At each charge of the main search another learned potential relaxed 76 starts. DFT relaxed 19 structures: the lowest of those, and at other charges its own lowest. The perfect crystal was searched likewise, with 7 in DFT.", "known_errors": "This kind of calculation missed its small check against measurements. In Si, r²SCAN binds neutral O 44% and neutral B 90% more strongly than measured, and neutral Au 53% more weakly, though measurements average over sites. A weaker check of sites, mostly against images of nitride alloys, passed with 9 of 10: in eight cases in GaN, AlN and diamond (four from one experiment) r²SCAN puts the solute on the observed side of the core, as its size alone would, and in GaN it picks the dislocation that gathers more Al, but not the one that gathers more Mg. Binding energies in other hosts, and the charge levels, are unchecked. In 15 repeats, a cell with 1.8 times the atoms changed r²SCAN's binding by 0.025 eV (3%) on average, and by up to 0.08 eV (20%) for a charged dopant in GaAs. In 5, a longer line changed it by 0.016 eV (1%) on average. In 29 random cases, two searches from different seeds, one twice as wide and neither with exchanges of atoms, gave main values within 0.05 eV in 25. For a vacancy and an interstitial in SiC they differed by 0.6 and 0.7 eV (19 and 66%). In 6 cases the energy at some charge differed by over 0.1 eV, so the other charges and the levels are less sure. On 67 bindings in 14 semiconductors, r²SCAN in VASP differed by 0.024 eV (2%) on average, and at most by 0.18 eV (43%), for Cu in InP. That leaves out five in which VASP ended in another spin state, and those in which it gave no value. In 58 tests of r²SCAN, PBEsol and RPBE on small cells, these settings gave forces within 0.5% of those at 600 eV with the default cores.", "charge": {"at_the_core": 1, "in_the_perfect_crystal": 1}, "binding_energy_eV": {"r²SCAN": 0.85, "HSE06": 0.85, "dielectric-dependent r²SCAN hybrid": 0.86}, "agreement": "All find attraction. They span 0.01 eV, or 1% of their mean size.", "by_charge": {"+1": {"r²SCAN at the core": "2 Si at 1.81 Å, 0.0 μB", "r²SCAN in the perfect crystal": "2 Si at 1.75 Å, 0.0 μB", "binding_eV": {"r²SCAN": 0.85, "HSE06": 0.85}}, "0": {"r²SCAN at the core": "1 Si at 1.64 Å, 1.0 μB", "r²SCAN in the perfect crystal": "leaves electrons in a band"}, "−1": {"r²SCAN at the core": "1 Si at 1.76 Å, 0.0 μB", "r²SCAN in the perfect crystal": "10 Si at 2.33–2.77 Å, 0.0 μB", "binding_eV": {"r²SCAN": 1.12, "HSE06": 1.06}}, "−3": {"r²SCAN at the core": "leaves electrons in a band", "r²SCAN in the perfect crystal": "leaves electrons in a band"}}, "charge_levels": {"about": "Transitions between the charges that count, in eV above the perfect crystal's valence edge, so with no shallow, hydrogen-like ones. HSE06 has only the charges that r²SCAN makes stable in or near its gap, at the core or in the crystal. The core's are given only within the window in which the clean core stays neutral, as judged by the clean array's bands and by opening a bond to trap two carriers.", "r²SCAN": {"crystal's_gap": 0.77, "in_the_perfect_crystal": {"+1/−1": 0.56}, "window": [0.07, 0.59], "at_the_core": {"+1/−1": 0.43}, "binding_eV_with_the_Fermi_level_at_the_window's_ends": [0.85, 1.12]}, "HSE06": {"crystal's_gap": 1.15, "in_the_perfect_crystal": {"+1/−1": 0.83}, "window": [0.09, 0.97], "at_the_core": {"+1/−1": 0.73}, "binding_eV_with_the_Fermi_level_at_the_window's_ends": [0.85, 1.06]}}, "by_place": {"about": "r²SCAN's binding at each unlike place that it relaxed, with the charge −1 there and in the perfect crystal. It leaves out 4 where the defect didn't hold that charge or the other dislocation changed, which may be lower.", "columns": ["x from the core's middle (Å)", "y", "the clean site's volume (% over the crystal's)", "nearest atoms", "binding (eV)"], "rows": [[-1.9, 1.3, 3.7, "1 Si at 1.76 Å", 1.12], [1.7, 0.5, 2.8, "1 Si at 1.73 Å", 0.93], [1.7, 0.0, 0.7, "1 Si at 1.63 Å", 0.76], [-1.6, 0.1, 2.6, "1 Si at 1.63 Å", 0.75]]}, "structures_in_r²SCAN": {"about": "Of the main states. Atoms are given in Å from the guest, with z along the line, and at the core y normal to {111}. The crystal's nearest neighbours are 2.36 Å apart. An interstitial's clean site is the six nearest atoms of the clean cell. A Löwdin charge depends on its basis, and suits only a comparison of the two places.", "clean_core": {"period_ang": 7.7, "in_7.70_ang_of_line": {"rings_of_3_4_5_or_7_atoms": {"5": 4, "7": 8}, "atoms_without_their_four_usual_neighbours": {}}, "shortest_and_longest_bonds_ang": {"Si–Si": [2.31, 2.46]}, "least_and_greatest_bond_angle_deg": [94, 134]}, "at_the_core": {"ang_from_the_core's_middle": 3.0, "side": "away from the extra half-plane (stretched)", "clean_site's_Voronoi_volume_percent_over_the_crystal's": 4.5, "electron's_potential_energy_at_the_clean_site_over_the_far_atoms'_eV": -0.22, "nearest_atoms": "2 Si at 1.81 Å", "host_atoms_that_moved_over_0.3_bonds": 0, "Lowdin_charge_e": -0.42, "moment_added_to_the_cell_muB": 0.0, "charge_correction_eV": 0.07, "atoms": ["F 0.00 0.00 0.00", "Si -1.80 -0.13 0.10", "Si 1.56 0.92 -0.02", "Si 2.46 0.07 1.96", "Si -1.99 -2.44 0.39", "Si 2.50 0.08 -2.00", "Si -2.43 0.81 -1.96", "Si -2.42 0.80 2.12", "Si 1.10 3.25 -0.02", "Si -0.54 -3.23 -1.27", "Si 1.67 -3.23 -0.26", "Si -1.02 0.03 -3.74", "Si 2.62 -2.30 1.75", "Si -1.01 0.03 3.96", "Si 1.21 0.88 -3.85", "Si 1.21 0.88 3.85", "Si -0.44 -2.27 -3.46", "Si 2.87 -2.28 -2.02"]}, "in_the_perfect_crystal": {"nearest_atoms": "2 Si at 1.75 Å", "host_atoms_that_moved_over_0.3_bonds": 0, "Lowdin_charge_e": -0.41, "moment_added_to_the_cell_muB": 0.0, "charge_correction_eV": 0.07, "atoms": ["F 0.00 0.00 0.00", "Si -0.03 1.75 0.01", "Si -0.03 -1.75 0.01", "Si 2.27 2.10 0.01", "Si 1.12 -2.10 -1.98", "Si 1.12 -2.09 2.00", "Si -1.18 2.09 -1.98", "Si -1.18 2.09 2.00", "Si -2.33 -2.09 0.01", "Si 3.30 -1.19 -1.90", "Si 3.29 1.19 -1.92", "Si 3.30 -1.19 1.92", "Si 3.29 1.19 1.94", "Si -0.02 1.18 -3.83", "Si -0.04 -1.19 -3.83", "Si -0.02 1.18 3.85", "Si -0.04 -1.19 3.85", "Si -3.35 -1.18 -1.92", "Si -3.36 1.19 -1.90", "Si -3.35 -1.18 1.94", "Si -3.36 1.19 1.92"]}}, "run_times": ["r²SCAN relaxation of the host alone in the dipole's cell, with a search for lower electronic states, in our DFT code (576 atoms): 339 s on 32 vCPUs (AMD EPYC).", "a search of a defect's sites and shapes, with the learned potential PET-MAD, 2 runs (576 atoms): 474 to 568 s each on 16 vCPUs (AMD EPYC).", "r²SCAN relaxation of the defect in the dipole's cell, with a search for lower electronic states, in our DFT code, 19 runs (577 atoms): 403 to 2,602 s each on 32 vCPUs (AMD EPYC, Intel Xeon).", "relaxations with a learned potential, and not DFT, 10 runs (577 atoms): 4 to 19 s each on one shared H100.", "r²SCAN relaxation of the host after the guest has left, in the dipole's cell, with a search for lower electronic states, in our DFT code (576 atoms): 545 s on 32 vCPUs (AMD EPYC).", "HSE06 single point of the defect in the dipole's cell, with a search for lower electronic states, in our DFT code, 2 runs (577 atoms): 44 to 48 s each on one H200.", "HSE06 single point of the host alone in the dipole's cell, with a search for lower electronic states, in our DFT code (576 atoms): 44 s on one H200.", "r²SCAN relaxation of carriers that the clean core traps, in the dipole's cell, with a search for lower electronic states, in our DFT code, 2 runs (576 atoms): 328 to 339 s each on 32 vCPUs (AMD EPYC).", "dielectric-dependent r²SCAN hybrid single point of the defect in the dipole's cell, with a search for lower electronic states, in our DFT code (577 atoms): 61 s on one H200.", "dielectric-dependent r²SCAN hybrid single point of the host alone in the dipole's cell, with a search for lower electronic states, in our DFT code (576 atoms): 54 s on one H200.", "r²SCAN relaxation of the host alone in the perfect supercell, with a search for lower electronic states, in our DFT code (576 atoms): 321 s on 32 vCPUs (AMD EPYC).", "r²SCAN relaxation of the defect in the perfect supercell, with a search for lower electronic states, in our DFT code, 7 runs (577 atoms): 452 to 1,086 s each on 32 vCPUs (AMD EPYC, Intel Xeon).", "HSE06 single point of the defect in the perfect supercell, with a search for lower electronic states, in our DFT code, 2 runs (577 atoms): 45 to 47 s each on one H200.", "HSE06 single point of the host alone in the perfect supercell, with a search for lower electronic states, in our DFT code (576 atoms): 47 s on one H100.", "dielectric-dependent r²SCAN hybrid single point of the defect in the perfect supercell, with a search for lower electronic states, in our DFT code (577 atoms): 61 s on one H100.", "dielectric-dependent r²SCAN hybrid single point of the host alone in the perfect supercell, with a search for lower electronic states, in our DFT code (576 atoms): 56 s on one H200."]}